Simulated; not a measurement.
{"material": "amorphous Sb₃₃Ge₁₇Te₅₀", "family": "selector and phase-change alloys", "design": {"base": "Te", "second": "Ge", "second_percent": 17, "third": "Sb", "third_percent": 33, "fourth": null, "fourth_percent": 0}, "nominal_atomic_percent": {"Ge": 17.0, "Sb": 33.0, "Te": 50.0}, "method": "One cell of this glass, which learned potentials quenched from the melt and DFT then relaxed. One cell's values scatter about the glass's. The melts were cooled under a load, which was chosen to bring six trial glasses near their measured densities. So fast a quench leaves more disorder than a real glass has, and the composition may really crystallise or unmix. VASP then calculated the cells in r²SCAN+rVV10 at one k-point, without spin. A cell counts as relaxed if no force is over 0.15 eV/Å. A learned potential proposes how the ions follow a strain or a field, and directions in which it slides are pinned. That can leave one cell's modulus a fifth too high. The moduli are Voigt's averages, an upper bound. Neighbours are counted within 0.4 Å of the sum of their covalent radii but not across four-membered rings, and their means are over the atoms. The mean bond length averages each kind of bond's median. The formation energy is from the elements' crystals and molecules, whose runs had their own cutoff and k-meshes, with no correction. The electrons' responses are plain r²SCAN's. The spectrum is of independent electrons on a finer mesh, with the empty bands raised by HSE06's shift. Tauc's line is fitted where α is 100,000 to 400,000 per cm. The index is at 1550 nm, from that spectrum alone. The index leaves out the defects' absorption, below the Tauc gap or under 0.25 eV in r²SCAN. A nearly gapless cell's index can be a fifth from the others'.", "check_against_measurements": {"summary": "Against measurements on chalcogenide films and glasses, this method's mean error, and its root-mean-square error in a change, were: density 3% low and 4% (32 cases, and 1 with no value); Young's modulus 14% low and 20% (32 cases); index 7% high and 11% (18 cases); dielectric constant κ 4% high and 24% (8 cases, and 2 with no value); Tauc gap 22% low and 29% (27 cases). Over amorphous materials of all sorts, they were 1% high and 2% for 50 bond lengths, and 1% high and 13% for 53 coordination numbers. Between like materials the Tauc gap did no better than predicting no change. There were too few cases to judge dielectric constant κ. No formation energy or thermal conductivity was compared.", "properties": {"density": {"bar": "met", "least_change_taken_as_resolved": "10%"}, "Young's modulus": {"bar": "missed, with an error in a change of 20%, against a bar of 13% and 44% for predicting no change", "least_change_taken_as_resolved": "22%"}, "refractive index": {"bar": "missed, with an error in a change of 11%, against a bar of 3.5% and 22% for predicting no change", "least_change_taken_as_resolved": "13%"}, "mean bond length": {"bar": "missed, with an error in a change of 2.7% among films, against a bar of 2% and 22% for predicting no change", "least_change_taken_as_resolved": "4%"}, "mean coordination number": {"bar": "missed, with an error in a change of 13% (15% among films), against a bar of 10% and 69% for predicting no change", "least_change_taken_as_resolved": "17%"}}, "failed": {"Tauc gap, between like materials": "an error in a change of 29%, against a bar of 9% and 24% for predicting no change"}}, "atoms_in_the_cell": {"Ge": 17, "Sb": 32, "Te": 49}, "density_g_per_cm3": 5.797, "youngs_modulus_gpa": 21.765, "mean_coordination": 2.878, "mean_bond_length_angstrom": 2.84, "formation_energy_ev_per_atom": 0.049, "bulk_modulus_gpa": 16.992, "shear_modulus_gpa": 8.459, "failures": [], "structure_from_the_learned_potential": {"cubic_cell_side_angstrom": 14.629, "positions_angstrom": {"Ge": [[0.637, 4.621, 8.513], [8.907, 11.419, 10.016], [9.325, 12.125, 4.266], [4.154, 13.847, 12.96], [2.808, 6.676, 10.705], [9.307, 5.576, 12.742], [10.987, 9.492, 12.577], [7.071, 1.909, 5.153], [13.999, 7.261, 4.652], [5.493, 9.502, 5.452], [6.194, 12.234, 7.447], [13.564, 0.359, 1.79], [6.691, 3.7, 10.766], [11.351, 12.532, 7.213], [10.729, 9.98, 4.174], [13.185, 12.335, 11.431], [13.415, 3.452, 5.497]], "Sb": [[14.371, 11.584, 3.904], [7.579, 2.632, 14.432], [7.351, 0.218, 9.705], [1.821, 8.161, 1.402], [9.287, 13.076, 13.427], [0.35, 10.352, 11.127], [0.479, 2.058, 3.352], [4.533, 9.03, 0.843], [13.392, 7.126, 2.032], [3.193, 8.792, 6.698], [2.931, 2.397, 6.513], [7.724, 9.468, 1.884], [6.107, 5.573, 6.43], [3.466, 12.81, 6.565], [7.588, 7.941, 9.846], [13.697, 14.567, 9.921], [3.582, 2.781, 14.147], [3.811, 11.721, 1.896], [10.538, 6.065, 1.992], [2.505, 11.556, 12.725], [14.299, 9.603, 6.036], [9.516, 3.583, 8.03], [11.149, 1.65, 5.072], [0.739, 13.727, 5.827], [7.088, 4.826, 1.734], [13.516, 6.354, 11.553], [11.653, 2.203, 12.976], [5.966, 0.839, 1.523], [9.988, 1.214, 0.562], [3.861, 0.386, 8.425], [1.456, 3.035, 12.083], [2.952, 5.766, 2.709]], "Te": [[14.0, 12.432, 7.99], [9.261, 3.228, 11.028], [11.87, 4.919, 13.857], [5.402, 3.371, 3.476], [1.276, 5.779, 13.023], [11.555, 9.632, 6.663], [1.91, 14.582, 10.512], [5.309, 1.662, 11.882], [10.34, 7.252, 10.857], [12.247, 4.945, 7.784], [2.257, 9.827, 3.68], [0.248, 1.886, 7.258], [8.285, 10.471, 12.508], [4.177, 9.306, 12.686], [8.571, 6.513, 7.563], [11.725, 6.078, 5.209], [4.847, 5.805, 0.283], [6.114, 11.466, 3.844], [13.468, 3.556, 10.318], [7.529, 9.939, 7.06], [0.547, 7.363, 9.226], [9.464, 11.693, 1.621], [9.088, 3.751, 5.006], [1.256, 5.622, 5.335], [6.019, 12.385, 10.151], [11.166, 1.042, 7.95], [8.129, 14.01, 7.071], [14.134, 1.113, 13.829], [11.699, 10.598, 10.111], [13.876, 8.863, 13.231], [9.135, 7.906, 3.903], [1.183, 3.896, 1.342], [1.097, 11.577, 0.461], [6.388, 3.126, 8.182], [3.013, 4.037, 9.86], [9.885, 13.916, 10.724], [12.452, 9.751, 2.123], [2.951, 0.772, 4.13], [4.759, 7.168, 8.456], [2.58, 0.214, 0.256], [6.317, 6.128, 11.706], [8.176, 0.339, 3.241], [5.564, 7.37, 3.982], [12.031, 12.315, 13.791], [6.063, 12.91, 0.014], [9.471, 7.818, 0.053], [2.965, 10.885, 8.563], [11.888, 13.222, 4.572], [11.927, 2.5, 2.246]]}}, "structure_relaxed_by_dft": {"cubic_cell_side_angstrom": 14.829, "positions_angstrom": {"Ge": [[0.688, 4.755, 8.463], [9.161, 11.494, 10.18], [9.587, 12.337, 4.333], [4.244, 14.002, 13.111], [2.809, 6.699, 10.76], [9.309, 5.682, 12.858], [11.056, 9.519, 12.831], [7.005, 1.798, 5.218], [14.139, 7.359, 4.557], [5.605, 9.585, 5.564], [6.389, 12.341, 7.601], [13.719, 0.672, 1.954], [6.711, 3.719, 10.894], [11.632, 12.47, 7.385], [10.971, 10.171, 4.181], [13.387, 12.487, 11.562], [13.348, 3.745, 5.767]], "Sb": [[14.534, 11.842, 3.991], [7.763, 2.664, 14.693], [7.543, 0.208, 9.8], [2.001, 8.348, 1.555], [9.492, 13.252, 13.609], [0.435, 10.539, 11.353], [0.487, 2.419, 3.449], [4.674, 9.261, 0.934], [13.56, 7.338, 1.915], [3.224, 8.793, 6.748], [2.742, 2.278, 6.64], [7.89, 9.693, 1.914], [6.326, 5.534, 6.35], [3.765, 12.753, 6.764], [7.351, 7.952, 9.907], [13.976, 14.657, 9.87], [3.591, 2.819, 14.13], [3.869, 11.894, 2.048], [10.771, 6.257, 2.014], [2.548, 11.718, 13.002], [14.525, 9.697, 5.967], [9.587, 3.638, 8.232], [11.232, 1.855, 5.245], [0.938, 13.754, 6.016], [7.242, 4.769, 1.872], [13.703, 6.485, 11.657], [11.838, 2.325, 13.172], [6.082, 0.822, 1.497], [10.224, 1.327, 0.605], [3.898, 0.284, 8.516], [1.403, 3.08, 12.165], [3.13, 5.893, 2.744]], "Te": [[14.27, 12.386, 8.139], [9.3, 3.311, 11.207], [11.936, 5.112, 13.904], [5.42, 3.337, 3.539], [1.269, 5.792, 13.064], [11.781, 9.72, 6.719], [1.95, 14.73, 10.577], [5.364, 1.655, 11.95], [10.241, 7.474, 10.993], [12.302, 5.084, 8.031], [2.345, 10.014, 3.834], [0.033, 1.556, 7.145], [8.464, 10.697, 12.762], [4.139, 9.397, 12.988], [8.615, 6.642, 7.714], [11.883, 6.111, 5.186], [5.106, 5.863, 0.387], [6.34, 11.595, 4.002], [13.664, 3.694, 10.254], [7.598, 9.993, 7.27], [0.531, 7.416, 9.244], [9.651, 11.917, 1.664], [8.999, 3.713, 5.158], [1.373, 5.955, 5.249], [6.126, 12.612, 10.255], [11.095, 1.178, 8.102], [8.279, 14.14, 7.189], [14.277, 1.39, 14.181], [11.861, 10.665, 10.313], [14.206, 8.948, 13.391], [9.358, 8.107, 3.893], [1.329, 4.072, 1.339], [1.231, 11.816, 0.59], [6.408, 3.177, 8.32], [2.983, 4.064, 9.958], [10.062, 14.0, 10.836], [12.681, 9.974, 2.087], [2.754, 0.767, 4.188], [4.729, 7.011, 8.38], [2.613, 0.28, 0.107], [6.262, 6.119, 11.871], [8.161, 0.206, 3.322], [5.782, 7.448, 4.092], [12.238, 12.53, 13.937], [6.132, 13.085, 0.025], [9.406, 7.865, 0.071], [3.094, 10.875, 8.739], [12.147, 13.446, 4.782], [11.961, 2.735, 2.349]]}}, "run_times": ["melt and quench on a learned NEP in LAMMPS, and an anneal on PET-MAD-S 1.6, 6 runs (98 to 102 atoms): 854 to 1,156 s each on 4 vCPUs (AMD EPYC).", "r²SCAN+rVV10 relaxation in VASP, 6 runs (98 to 102 atoms): 584 to 2,580 s each on 16 vCPUs (AMD EPYC, Intel Xeon).", "r²SCAN response to a field in VASP, with no result: 106 s on 16 vCPUs (AMD EPYC).", "r²SCAN+rVV10 elastic constants in VASP, 6 runs (98 to 102 atoms): 908 to 1,873 s each on 16 vCPUs (AMD EPYC, Intel Xeon).", "HSE06 levels in VASP, 4 runs (98 to 102 atoms): 172 to 241 s each on 16 vCPUs (AMD EPYC).", "r²SCAN optical spectrum in VASP, 4 runs (98 to 102 atoms): 470 to 969 s each on 16 vCPUs (AMD EPYC).", "r²SCAN response to a field in VASP, 3 runs (98 to 102 atoms): 2,078 to 6,418 s each on 16 vCPUs (AMD EPYC, Intel Xeon).", "r²SCAN+rVV10 force constants in VASP, 2 runs (98 to 102 atoms): 476 to 557 s each on 16 vCPUs (AMD EPYC, Intel Xeon)."]}